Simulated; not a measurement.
{"formula": "Hf2Co3Ir", "space_group": "R-3m", "property": "magnetic ordering temperature, exchange couplings and magnons", "method": {"name": "r²SCAN linear response, with a classical Monte Carlo", "program": "The DFT code and UppASD 6.0.2"}, "notes": ["The spins are turned slightly, with all the electrons free to relax, and the energy is mapped on E = −Σ J e·e over pairs of unit vectors, so a positive J favours parallel spins.", "The Curie–Weiss temperature is much rougher than an ordering temperature, and can have the wrong sign where couplings compete.", "A coupling's neighbours are the number of such pairs that an atom of its first site has, on average.", "The values leave out spin–orbit coupling.", "The remaining notes are on the crystal's structure and ground state.", "r²SCAN puts the magnetic metals Cr, Fe and Co too low in energy beside many of their compounds, so one that has been made can seem unstable, most of all where that element is among its competing phases.", "r²SCAN can give a metal moments that are too large, or that the real one lacks, and can choose the wrong order."], "caution": "Some of these results are doubtful; see the notes after them.", "values": {"curie_temperature_K": 811, "mean_field_temperature_K": 1230, "curie_weiss_temperature_K": 1230, "model_keeps_the_order": true, "magnon_bandwidth_meV": 714, "spin_wave_stiffness_meV_Å2": 652, "exchange_stiffness_pJ_per_m": 12, "mean_spins_with_what_they_induce_μB": {"Co": 1.36}, "chief_couplings": [{"pair": "Co–Co", "distance_Å": 2.4, "neighbours": 4, "J_meV": 67.4}, {"pair": "Co–Co", "distance_Å": 4.15, "neighbours": 4, "J_meV": 2.1}, {"pair": "Co–Co", "distance_Å": 4.62, "neighbours": 4, "J_meV": 8.5}, {"pair": "Co–Co", "distance_Å": 4.79, "neighbours": 2, "J_meV": 2.3}, {"pair": "Co–Co", "distance_Å": 4.79, "neighbours": 4, "J_meV": -0.1}, {"pair": "Co–Co", "distance_Å": 5.2, "neighbours": 2, "J_meV": -4.4}, {"pair": "Co–Co", "distance_Å": 5.2, "neighbours": 4, "J_meV": 1.1}, {"pair": "Co–Co", "distance_Å": 6.65, "neighbours": 8, "J_meV": 1.1}]}, "structure": {"cell": {"a": 4.791, "c": 13.214}, "sites": [["Hf", "6c", 0, 0, 0.386], ["Co", "9d", 0.5, 0, 0.5], ["Ir", "3a", 0, 0, 0]], "relaxed_in": "r²SCAN", "starting_structure": "a calculated one from the Alexandria database"}, "ground_state": {"method": "r²SCAN", "program": "dft", "energy_above_hull_meV_per_atom": 36, "magnetic_order": "ferromagnetic"}, "notes_on_the_results": {"notes": ["In this calculation it is a metal. The moment on Hf (0.26 μB) counts as induced, and not as a spin. Induced moments are by Hirshfeld's partitioning.", "All of one atom's couplings add up to: Co +317 meV. The model fades them out between 12 and 24 Å, and each sum is of the faded ones, though the chief couplings are given whole.", "In the model this order is stable against every small turn, so no spiral, canting or other order lies lower.", "The magnons are from linear spin-wave theory without anisotropy. The higher magnons would be broadened by the electrons' spin flips.", "The response is on a k-mesh of 1,331 points, with a smearing of 0.1 eV.", "A metal's distant couplings converge slowly. In our test on 142 metals of up to 16 atoms, by the force theorem, a k-mesh 1.5 times as fine, with the couplings faded out by 36 Å, changed the mean-field temperature by a median 1%. It changed those stiffnesses and magnon speeds that we would give as values by a median 3%, and one in ten by over 14%, and it reversed the order's stability against small turns in 9 of the metals."]}, "run_times": {"this_property": ["r²SCAN single point (6 atoms, 196 k-points, spin-polarised, light settings): 9 s on 4 vCPUs (AMD EPYC).", "r²SCAN single point with exchange couplings (6 atoms, 11×11×11 k-mesh, spin-polarised): 23 min on 4 vCPUs (Intel Xeon).", "UppASD, classical Heisenberg Monte Carlo temperature scan with the model's ground state and spin waves (3 spins and 2,976 couplings per cell, supercells of some thousands of spins): 7.2 min on 4 vCPUs (AMD EPYC).", "Together these used 2.0 vCPU-hours."]}}